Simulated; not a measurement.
{"formula": "Mg3MoO6", "space_group": "R-3", "property": "phonon spectrum", "method": {"name": "harmonic phonons by finite displacements in r²SCAN", "program": "The DFT code for the forces and phonopy 4.13 for the interpolation, with our own scripts for the force constants and sums", "known_error": "In our tests of r²SCAN on insulators without moments, the highest optical frequency at Γ, without any longitudinal shift, was typically 1.3% from the measured one (91 crystals) and the entropy at 298 K 1.2% (62), with nine in ten within about 6 and 4%, but one soft polar mode was 30% too low."}, "notes": ["The force constants are from frozen waves at 4 distinct wavevectors, on a superlattice that is at least 12 Å across.", "The LO–TO splitting is from Born charges and ε∞ found by perturbation theory with r²SCAN.", "The sums over the modes are given whether or not the crystal survives to each temperature, and leave out anharmonicity and thermal expansion.", "An instability between the calculated wavevectors could be missed, as could a weak one to a uniform strain.", "The Debye temperature is that of a Debye spectrum with the same mean frequency, and can lie far from the usual one, which rests on the sound waves.", "The dispersion's lines are in the reciprocal axes of the conventional cell, and run from Γ up to the wave that doubles the primitive cell. A point with * is interpolated, which is least sure for the lowest branches, and can make a real mode imaginary. At ζ = 0 the longitudinal modes have their shift for that direction.", "Wavevectors q are in the reciprocal axes of the conventional cell.", "The remaining notes are on the crystal's structure and ground state.", "The gap in r²SCAN is typically 20 to 30% too narrow, by our tests."], "caution": "The crystal's structure or ground state is in some doubt; see the notes after the results.", "values": {"has_imaginary_modes": false, "highest_frequency_cm-1": 832, "optical_frequencies_at_gamma_cm-1": [108, 108, 127, 167, 167, 197, 197, 197, 224, 224, 237, 237, 240, 258, 259, 270, 270, 275, 277, 277, 278, 280, 319, 319, 326, 348, 348, 354, 354, 359, 366, 366, 368, 387, 405, 405, 453, 453, 455, 455, 461, 474, 500, 505, 505, 560, 598, 598, 647, 647, 654, 654, 656, 713, 713, 818, 829], "frequencies_at_zone_boundary_cm-1": {"q = (0, 1/2, 1)": [73, 100, 106, 122, 144, 160, 174, 179, 197, 201, 207, 209, 217, 225, 238, 244, 246, 247, 252, 264, 270, 288, 292, 302, 303, 306, 314, 327, 335, 343, 343, 354, 365, 367, 377, 381, 392, 423, 433, 445, 445, 455, 473, 479, 487, 490, 493, 513, 576, 605, 612, 619, 661, 681, 692, 704, 767, 780, 818, 830], "q = (1/2, 0, 1/2)": [86, 94, 97, 101, 151, 164, 179, 187, 193, 196, 200, 212, 217, 225, 228, 241, 245, 254, 254, 272, 272, 285, 286, 295, 298, 308, 323, 333, 335, 338, 340, 348, 361, 369, 384, 390, 412, 424, 426, 444, 458, 462, 463, 473, 477, 496, 509, 510, 572, 597, 620, 632, 646, 658, 689, 694, 769, 777, 819, 830], "q = (0, 0, 3/2)": [100, 120, 120, 142, 142, 148, 162, 162, 168, 168, 168, 214, 236, 236, 253, 257, 257, 258, 274, 274, 291, 292, 292, 317, 317, 323, 323, 332, 346, 349, 349, 356, 356, 359, 378, 385, 409, 409, 413, 413, 424, 436, 466, 492, 492, 494, 494, 501, 592, 592, 610, 610, 694, 728, 728, 736, 738, 738, 818, 831]}, "dispersion_cm-1": {"(ζ, 0, 0)": {"ζ = 0": [0, 0, 0, 108, 119, 127, 167, 179, 197, 197, 197, 224, 237, 237, 240, 258, 259, 270, 270, 273, 275, 277, 278, 280, 314, 319, 319, 326, 348, 348, 354, 359, 366, 366, 366, 368, 387, 405, 445, 453, 453, 455, 461, 474, 495, 500, 505, 505, 560, 598, 647, 647, 654, 654, 656, 713, 713, 797, 818, 829], "ζ = 3/4*": [91, 96, 112, 124, 146, 155, 170, 180, 181, 188, 199, 210, 219, 231, 233, 246, 252, 256, 260, 267, 277, 284, 290, 300, 306, 309, 329, 330, 332, 334, 348, 354, 364, 374, 380, 389, 405, 414, 418, 428, 446, 455, 473, 476, 484, 492, 499, 507, 583, 593, 613, 619, 650, 679, 708, 718, 765, 771, 818, 829], "ζ = 3/2": [73, 100, 106, 122, 144, 160, 174, 179, 197, 201, 207, 209, 217, 225, 238, 244, 246, 247, 252, 264, 270, 288, 292, 302, 303, 306, 314, 327, 335, 343, 343, 354, 365, 367, 377, 381, 392, 423, 433, 445, 445, 455, 473, 479, 487, 490, 493, 513, 576, 605, 612, 619, 661, 681, 692, 704, 767, 780, 818, 830]}, "(ζ, ζ, 0)": {"ζ = 0": [0, 0, 0, 108, 119, 127, 167, 179, 197, 197, 197, 224, 237, 237, 240, 258, 259, 270, 270, 273, 275, 277, 278, 280, 314, 319, 319, 326, 348, 348, 354, 359, 366, 366, 366, 368, 387, 405, 445, 453, 453, 455, 461, 474, 495, 500, 505, 505, 560, 598, 647, 647, 654, 654, 656, 713, 713, 797, 818, 829], "ζ = 1/3*": [83, 89, 101, 120, 146, 160, 173, 178, 195, 199, 204, 209, 221, 226, 234, 236, 244, 251, 259, 266, 272, 286, 296, 304, 306, 309, 313, 317, 331, 344, 346, 353, 362, 373, 377, 385, 397, 417, 431, 446, 449, 467, 472, 475, 483, 489, 499, 510, 575, 607, 613, 624, 657, 671, 683, 713, 754, 786, 819, 829], "ζ = 1/2": [73, 100, 106, 122, 144, 160, 174, 179, 197, 201, 207, 209, 217, 225, 238, 244, 246, 247, 252, 264, 270, 288, 292, 302, 303, 306, 314, 327, 335, 343, 343, 354, 365, 367, 377, 381, 392, 423, 433, 445, 445, 455, 473, 479, 487, 490, 493, 513, 576, 605, 612, 619, 661, 681, 692, 704, 767, 780, 818, 830]}, "(0, 0, ζ)": {"ζ = 0": [0, 0, 0, 108, 108, 131, 167, 167, 197, 197, 224, 224, 237, 237, 237, 242, 258, 269, 270, 270, 275, 277, 277, 278, 282, 319, 319, 326, 348, 348, 354, 354, 366, 366, 368, 387, 405, 405, 436, 453, 453, 455, 455, 461, 474, 505, 505, 509, 598, 598, 601, 647, 647, 654, 654, 713, 713, 814, 818, 829], "ζ = 3/4*": [84, 84, 110, 135, 135, 140, 182, 182, 197, 197, 202, 218, 218, 223, 233, 237, 241, 241, 260, 260, 273, 273, 283, 305, 307, 307, 333, 333, 337, 346, 346, 351, 368, 382, 382, 394, 404, 404, 435, 435, 435, 456, 469, 469, 477, 501, 503, 503, 585, 585, 619, 623, 623, 680, 680, 743, 743, 785, 818, 831], "ζ = 3/2": [100, 120, 120, 142, 142, 148, 162, 162, 168, 168, 168, 214, 236, 236, 253, 257, 257, 258, 274, 274, 291, 292, 292, 317, 317, 323, 323, 332, 346, 349, 349, 356, 356, 359, 378, 385, 409, 409, 413, 413, 424, 436, 466, 492, 492, 494, 494, 501, 592, 592, 610, 610, 694, 728, 728, 736, 738, 738, 818, 831]}}, "density_of_states": {"bin_width_cm-1": 50, "percent_of_modes": [0, 3, 6, 8, 11, 12, 12, 9, 7, 10, 3, 2, 5, 4, 3, 3, 3]}, "mean_frequency_cm-1": 382, "mean_frequency_by_element_cm-1": {"Mg": 303, "Mo": 258, "O": 442}, "debye_temperature_of_the_mean_frequency_K": 733, "widest_gap_cm-1": 46, "branch_groups": [{"branches": 48, "range_cm-1": [0, 514], "kinetic_energy_percent": {"O": 52, "Mg": 37, "Mo": 11}}, {"branches": 11, "range_cm-1": [560, 820], "kinetic_energy_percent": {"O": 91}}, {"branches": 1, "range_cm-1": [828, 832], "kinetic_energy_percent": {"O": 97}}], "zero_point_energy_meV_per_atom": 71.1, "vibrational_free_energy_meV_per_atom": {"50 K": 71, "100 K": 70, "200 K": 63, "298 K": 49, "600 K": -28, "1000 K": -186}, "vibrational_entropy_J_per_K_mol_atoms": {"50 K": 0.6, "100 K": 3.1, "200 K": 10.2, "298 K": 16.9, "600 K": 31.6, "1000 K": 43.7}, "isochoric_heat_capacity_J_per_K_mol_atoms": {"50 K": 1.6, "100 K": 6.4, "200 K": 14.4, "298 K": 18.6, "600 K": 23.0, "1000 K": 24.2}, "isochoric_specific_heat_at_298_K_J_per_g_K": 0.702, "mean_on_site_force_constant_N_per_m": {"Mg": 150, "Mo": 581, "O": 222}, "rms_displacement_along_one_axis_at_298_K_Å": {"Mg": 0.08, "Mo": 0.065, "O": 0.08}, "rms_displacement_along_one_axis_at_0_K_Å": {"Mg": 0.052, "Mo": 0.033, "O": 0.056}, "rms_displacement_by_axis_at_298_K_Å": {"Mg": {"c": 0.081, "perpendicular to c": 0.08}, "Mo": {"c": 0.067, "perpendicular to c": 0.064}, "O": {"c": 0.082, "perpendicular to c": 0.079}}}, "structure": {"cell": {"a": 8.607, "c": 10.115}, "sites": [["Mg", "18f", 0.0429, 0.2701, 0.2063], ["Mo", "3a", 0, 0, 0], ["Mo", "3b", 0, 0, 0.5], ["O", "18f", 0.0214, 0.1865, 0.8861], ["O", "18f", 0.0241, 0.1975, 0.3971]], "relaxed_in": "r²SCAN", "starting_structure": "a calculated one from the Alexandria database"}, "ground_state": {"method": "r²SCAN", "program": "dft", "energy_above_hull_meV_per_atom": 61, "magnetic_order": "none"}, "notes_on_the_results": {"notes": ["The optical frequencies at Γ are without the shift of the longitudinal modes, which takes none above the highest.", "The zone's boundary is listed only where a wave doubles the cell. The softest mode there has 55% of its kinetic energy on Mo, 30% on Mg and 15% on O.", "The remaining notes are on the crystal's structure and ground state.", "Another structure of this formula, one from Alexandria in space group R3, lies 17 meV per atom below the crystal."]}, "run_times": {"this_property": ["r²SCAN single point, 23 runs (20 atoms, 72 k-points): 29 to 56 s each on 4 vCPUs (AMD EPYC), summing to 14 min.", "r²SCAN single point, 73 runs (40 atoms, 36 k-points): 18 to 41 s each on 16 vCPUs, summing to 32 min.", "r²SCAN DFPT permittivity and Born charges with their ground state (20 atoms, 81 k-points, further k-points of its own for the field's response): 15 s on 16 vCPUs (AMD EPYC).", "phonopy, phonon spectrum and thermal properties from given force constants (20 atoms): 6 s on 4 vCPUs (AMD EPYC).", "phonopy, phonon density of states from given force constants (20 atoms): 3 s on 4 vCPUs (AMD EPYC).", "phonopy, phonon dispersion from given force constants (20 atoms): 2 s on 4 vCPUs (AMD EPYC).", "Together these used 9.6 vCPU-hours."]}}